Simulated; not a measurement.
{"formula": "K2TcCl6", "space_group": "Fm-3m", "property": "relaxed structure and formation energy", "method": {"name": "r²SCAN+rVV10", "program": "dft", "known_error": "On compounds with a large volume per atom in our tests, it missed measured formation enthalpies by 0.06 eV per atom and volumes by 1.7% on average. Its competing phases and elements may have used one too. Put on one zero, their energies agreed within 0.13 meV per atom in nine of ten, but about one magnetic run in fifty ended in another state."}, "notes": ["A learned potential took the relaxation's first steps, and DFT finished it. No distortion of lower symmetry was looked for, except any that an order of spins or orbitals brings, so the crystal may be unstable against one.", "The hull is built from a list of measured and predicted phases of these elements, in the same method. Most of those were relaxed by a learned potential and then loosely by DFT, which in a few left the potential's cell as it was.", "In our tests the cohesive energies of 22 transition metals missed by 0.4 eV per atom on average, and a compound carries its elements' errors in proportion.", "The density takes Tc's mass number as 98.", "The formation energy is relative to bcc K, hcp Tc and Cl₂ molecules.", "Technetium has no stable isotope, so this crystal is radioactive.", "Its gap is called direct or indirect in the zone of the magnetic cell, which is twice as large as the crystal's primitive cell and folds its bands.", "Without a U, the gap in r²SCAN+rVV10 of a compound with moments on an open d shell can be several times too narrow.", "r²SCAN+rVV10 can choose the wrong magnetic order, or give one to a crystal that really has none."], "structure": {"cell": {"a": 9.712}, "sites": [["K", "8c", 0.25, 0.25, 0.25], ["Tc", "4a", 0, 0, 0], ["Cl", "24e", 0.2426, 0, 0]], "relaxed_in": "r²SCAN+rVV10", "before_relaxation": {"source": "a calculated one from the Materials Project", "space_group": "Fm-3m", "cell": {"a": 9.825}, "sites": [["K", "8c", 0.25, 0.25, 0.25], ["Tc", "4a", 0, 0, 0], ["Cl", "24e", 0.2402, 0, 0]]}}, "values": {"formation_energy_eV_per_atom": -1.712, "energy_above_hull_meV_per_atom": 0, "cohesive_energy_eV_per_atom": 3.53, "band_gap_eV": 1.85, "gap_is_direct": false, "least_direct_gap_eV": 2.08, "density_g_per_cm3": 2.82, "volume_Å3_per_atom": 25.44, "magnetic_order": "antiferromagnetic", "kind_of_order_is_decided_in_this_method": true, "net_moment_μB_per_formula_unit": 0.0, "dimensions_of_bonding": 3, "is_polar": false, "nearest_neighbours_Å": {"Tc–Cl": 2.36, "K–Cl": 3.43}, "neighbours": {"K": "12 Cl at 3.43 Å [KCl₁₂ cuboctahedron]", "Tc": "6 Cl at 2.36 Å [TcCl₆ octahedron]", "Cl": "1 Tc at 2.36 Å and 4 K at 3.43 Å"}, "lowest_mixture_of_other_formulas": [{"formula": "TcCl4", "space_group": "Pbca", "share_of_atoms": 0.556, "formation_energy_eV_per_atom": -1.039, "structure_is_from": "the Materials Project"}, {"formula": "KCl", "space_group": "Fm-3m", "share_of_atoms": 0.444, "formation_energy_eV_per_atom": -2.288, "structure_is_from": "the Materials Project"}], "energy_above_that_mixture_meV_per_atom": -118}, "notes_on_the_results": {"notes": ["No other structure of this formula was found to lie lower.", "The relaxed crystal is itself among the listed phases, one from the Materials Project, and the Materials Project or the COD lists a sample in its space group."]}, "run_times": {"relaxation_and_ground_state": ["r²SCAN+rVV10 single point, 7 runs: from 6 s (9 atoms, 4×4×4 k-mesh, light settings) to 18 s (18 atoms, 32 k-points, spin-polarised, light settings) on 4 vCPUs (AMD EPYC), summing to 88 s.", "r²SCAN+rVV10 single point (18 atoms, 108 k-points, spin-polarised): 10 s on 16 vCPUs (AMD EPYC).", "r²SCAN+rVV10 relaxation (9 atoms, 4×4×4 k-mesh, spin-polarised, 5 steps): 16 s on 4 vCPUs (AMD EPYC).", "r²SCAN+rVV10 single point with band energies, 2 runs (18 atoms, 108 k-points, spin-polarised): 12 s (bands at 14 k-points) and 21 s (bands at 34 k-points) on 16 vCPUs (AMD EPYC).", "Together these used 18 vCPU-minutes."]}}